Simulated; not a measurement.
{"material": "amorphous La₀.₉Mg₀.₁O₁.₄₅ on GaN", "family": "amorphous insulators on GaN and silicon carbide", "design": {"channel": "GaN", "host": "La", "guest": "Mg", "share": 0.1, "nitrogen": 0}, "what": "one periodic stack of amorphous La₀.₉Mg₀.₁O₁.₄₅ and GaN(0001), with two interfaces", "formula": "Ga120La36Mg4H18N120O67", "method": "Quenched from the melt with the learned potential PET-MAD, and partly relaxed in r²SCAN with the channel's inner planes held. The barriers use this stack's line-up, HSE06 edges for the channel, and dielectric-dependent PBE0 edges for the vibrating glass. The channel is two mirrored halves, whose backs are capped with hydrogen and face each other across a gap.", "check_against_measurements": {"summary": "Barriers for holes were compared with 18 photoemission values from three groups, mostly of simple oxides on GaN. A change of insulator within one group's values was 0.63 eV off, against 1.03 eV for predicting no change, but among the metal oxides alone it was hardly better than predicting no change. Barriers for electrons failed the same check (1.6 eV off, no better than no change), and oxynitrides, the interface's own dipole and the other properties are unchecked.", "properties": {"barrier for holes": {"bar": "missed, with an error in a change of 0.63 eV, where 0.5 was allowed and predicting no change gives 1.03", "least_change_taken_as_resolved": "0.65 eV"}}, "failed": {"barrier for electrons": "an error in a change of 1.63 eV, against a bar of 0.50 and 1.60 for predicting no change"}}, "known_limit": "Against 12 measured cases on GaN and SiC, ten of this method's conduction edges were within about 0.8 eV, as often high as low. MgO's was about 3 eV too low, and that of an oxide of Al and Ti 1.5 eV too high. So a change in the barrier for electrons between insulators was no better than predicting none.", "caveats": ["By our own rule, a cell is partly crystallised if its cations' strongest Bragg peak is over half a perfect crystal's. Glassy ones have 0.15 to 0.4 of it, and some lie between.", "The hybrid's gaps of these glasses can miss those of real films by about 2 eV either way. Silica's is 9.9 eV against a measured 8.9 (Afanas'ev and Stesmans, 2000), and MgO's barriers on GaN are 2.3 eV for holes and 0.1 for electrons, against a measured 1.2 and 2.8 (Supardan and colleagues, 2019)."], "against_photoemission": "This very pair wasn't compared. In the check's La₂O₃ on GaN, the barrier for holes is 0.97 eV below one group's measured value. This design may miss by another amount.", "quench_ps": 13.8, "partly_crystallised": false, "strongest_bragg_peak_of_the_cations": 0.418, "barriers_ev": {"electrons": 1.61, "holes": 0.397}, "r2scan_gap_at_one_k_point_ev": 2.281, "largest_force_left_ev_angstrom": 0.626, "structure_from_learned_potential": {"lattice_angstrom": [[9.567, 5.524, 0.0], [-9.567, 5.524, 0.0], [0.0, 0.0, 48.891]], "sites_fractional": [["Ga", 0.0062, 0.498, 0.5727], ["Ga", 0.167, 0.8307, 0.5642], ["Ga", 0.9999, 0.0039, 0.575], ["Ga", 0.1705, 0.3331, 0.5746], ["Ga", 0.3392, 0.6814, 0.5736], ["Ga", 0.3302, 0.1592, 0.5729], ["Ga", 0.5004, 0.5037, 0.5765], ["Ga", 0.6708, 0.8349, 0.5747], ["Ga", 0.5029, 0.0003, 0.564], ["Ga", 0.6613, 0.3332, 0.5765], ["Ga", 0.8367, 0.6656, 0.5781], ["Ga", 0.8369, 0.1685, 0.575], ["N", 0.1684, 0.6661, 0.5585], ["N", 0.3348, 0.9973, 0.5576], ["N", 0.1676, 0.1653, 0.5605], ["N", 0.3355, 0.5076, 0.5623], ["N", 0.5077, 0.8363, 0.5587], ["N", 0.4962, 0.3332, 0.562], ["N", 0.6709, 0.6665, 0.5624], ["N", 0.8344, 0.0012, 0.561], ["N", 0.669, 0.1707, 0.5612], ["N", 0.8337, 0.4984, 0.5628], ["N", 0.0004, 0.8346, 0.5618], ["N", 0.0028, 0.3299, 0.5601], ["Ga", 0.1668, 0.6639, 0.5189], ["Ga", 0.3335, 0.0017, 0.5176], ["Ga", 0.1661, 0.1667, 0.5208], ["Ga", 0.3338, 0.5001, 0.5217], ["Ga", 0.5011, 0.8309, 0.519], ["Ga", 0.5002, 0.3345, 0.5216], ["Ga", 0.667, 0.6659, 0.5219], ["Ga", 0.8332, 0.0003, 0.5211], ["Ga", 0.6708, 0.171, 0.5201], ["Ga", 0.8332, 0.5004, 0.522], ["Ga", 0.9962, 0.8332, 0.5204], ["Ga", 0.0008, 0.3323, 0.5207], ["N", 0.0, 0.5, 0.5077], ["N", 0.1667, 0.8333, 0.5077], ["N", 0.0, 0.0, 0.5077], ["N", 0.1667, 0.3333, 0.5077], ["N", 0.3333, 0.6667, 0.5077], ["N", 0.3333, 0.1667, 0.5077], ["N", 0.5, 0.5, 0.5077], ["N", 0.6667, 0.8333, 0.5077], ["N", 0.5, 0.0, 0.5077], ["N", 0.6667, 0.3333, 0.5077], ["N", 0.8333, 0.6667, 0.5077], ["N", 0.8333, 0.1667, 0.5077], ["Ga", 0.0, 0.5, 0.4676], ["Ga", 0.1667, 0.8333, 0.4676], ["Ga", 0.0, 0.0, 0.4676], ["Ga", 0.1667, 0.3333, 0.4676], ["Ga", 0.3333, 0.6667, 0.4676], ["Ga", 0.3333, 0.1667, 0.4676], ["Ga", 0.5, 0.5, 0.4676], ["Ga", 0.6667, 0.8333, 0.4676], ["Ga", 0.5, 0.0, 0.4676], ["Ga", 0.6667, 0.3333, 0.4676], ["Ga", 0.8333, 0.6667, 0.4676], ["Ga", 0.8333, 0.1667, 0.4676], ["N", 0.1667, 0.6667, 0.4545], ["N", 0.3333, 1.0, 0.4545], ["N", 0.1667, 0.1667, 0.4545], ["N", 0.3333, 0.5, 0.4545], ["N", 0.5, 0.8333, 0.4545], ["N", 0.5, 0.3333, 0.4545], ["N", 0.6667, 0.6667, 0.4545], ["N", 0.8333, 1.0, 0.4545], ["N", 0.6667, 0.1667, 0.4545], ["N", 0.8333, 0.5, 0.4545], ["N", 0.0, 0.8333, 0.4545], ["N", 1.0, 0.3333, 0.4545], ["Ga", 0.1667, 0.6667, 0.4145], ["Ga", 0.3333, 1.0, 0.4145], ["Ga", 0.1667, 0.1667, 0.4145], ["Ga", 0.3333, 0.5, 0.4145], ["Ga", 0.5, 0.8333, 0.4145], ["Ga", 0.5, 0.3333, 0.4145], ["Ga", 0.6667, 0.6667, 0.4145], ["Ga", 0.8333, 1.0, 0.4145], ["Ga", 0.6667, 0.1667, 0.4145], ["Ga", 0.8333, 0.5, 0.4145], ["Ga", 0.0, 0.8333, 0.4145], ["Ga", 1.0, 0.3333, 0.4145], ["N", 0.0, 0.5, 0.4014], ["N", 0.1667, 0.8333, 0.4014], ["N", 0.0, 0.0, 0.4014], ["N", 0.1667, 0.3333, 0.4014], ["N", 0.3333, 0.6667, 0.4014], ["N", 0.3333, 0.1667, 0.4014], ["N", 0.5, 0.5, 0.4014], ["N", 0.6667, 0.8333, 0.4014], ["N", 0.5, 0.0, 0.4014], ["N", 0.6667, 0.3333, 0.4014], ["N", 0.8333, 0.6667, 0.4014], ["N", 0.8333, 0.1667, 0.4014], ["Ga", 0.0, 0.5, 0.3614], ["Ga", 0.1667, 0.8333, 0.3614], ["Ga", 0.0, 0.0, 0.3614], ["Ga", 0.1667, 0.3333, 0.3614], ["Ga", 0.3333, 0.6667, 0.3614], ["Ga", 0.3333, 0.1667, 0.3614], ["Ga", 0.5, 0.5, 0.3614], ["Ga", 0.6667, 0.8333, 0.3614], ["Ga", 0.5, 0.0, 0.3614], ["Ga", 0.6667, 0.3333, 0.3614], ["Ga", 0.8333, 0.6667, 0.3614], ["Ga", 0.8333, 0.1667, 0.3614], ["N", 0.1667, 0.6667, 0.3483], ["N", 0.3333, 1.0, 0.3483], ["N", 0.1667, 0.1667, 0.3483], ["N", 0.3333, 0.5, 0.3483], ["N", 0.5, 0.8333, 0.3483], ["N", 0.5, 0.3333, 0.3483], ["N", 0.6667, 0.6667, 0.3483], ["N", 0.8333, 1.0, 0.3483], ["N", 0.6667, 0.1667, 0.3483], ["N", 0.8333, 0.5, 0.3483], ["N", 0.0, 0.8333, 0.3483], ["N", 1.0, 0.3333, 0.3483], ["H", 0.3333, 1.0, 0.3274], ["H", 0.1667, 0.1667, 0.3274], ["H", 0.3333, 0.5, 0.3274], ["H", 0.5, 0.8333, 0.3274], ["H", 0.6667, 0.6667, 0.3274], ["H", 0.6667, 0.1667, 0.3274], ["H", 0.8333, 0.5, 0.3274], ["H", 0.0, 0.8333, 0.3274], ["H", 1.0, 0.3333, 0.3274], ["Ga", 0.983, 0.476, 0.001], ["Ga", 0.1641, 0.8272, 0.0004], ["Ga", 0.9973, 0.9878, 0.0008], ["Ga", 0.1534, 0.3152, 0.9987], ["Ga", 0.3138, 0.6444, 0.9971], ["Ga", 0.3314, 0.1685, 0.9974], ["Ga", 0.5024, 0.5055, 0.9972], ["Ga", 0.6698, 0.8324, 0.009], ["Ga", 0.4931, 0.9979, 0.9984], ["Ga", 0.6643, 0.3331, 0.0088], ["Ga", 0.8386, 0.666, 0.998], ["Ga", 0.8287, 0.1544, 0.9996], ["N", 0.156, 0.6522, 0.0122], ["N", 0.3308, 0.9996, 0.0124], ["N", 0.1637, 0.1571, 0.013], ["N", 0.3275, 0.4876, 0.0114], ["N", 0.4935, 0.8248, 0.0105], ["N", 0.4976, 0.3366, 0.0123], ["N", 0.6699, 0.6638, 0.0128], ["N", 0.8348, 0.9968, 0.0157], ["N", 0.6622, 0.1626, 0.0129], ["N", 0.8305, 0.4989, 0.0149], ["N", 0.9989, 0.8236, 0.0144], ["N", 0.993, 0.3181, 0.0141], ["Ga", 0.1654, 0.6649, 0.0525], ["Ga", 0.3324, 0.0006, 0.0525], ["Ga", 0.1665, 0.1657, 0.0527], ["Ga", 0.332, 0.498, 0.052], ["Ga", 0.4961, 0.8319, 0.0531], ["Ga", 0.4966, 0.3334, 0.0535], ["Ga", 0.6675, 0.6633, 0.0537], ["Ga", 0.8363, 0.0022, 0.0549], ["Ga", 0.6666, 0.1642, 0.0538], ["Ga", 0.8357, 0.5026, 0.0545], ["Ga", 1.0, 0.8322, 0.0534], ["Ga", 0.0001, 0.3316, 0.0534], ["N", 0.0, 0.5, 0.0662], ["N", 0.1667, 0.8333, 0.0662], ["N", 0.0, 0.0, 0.0662], ["N", 0.1667, 0.3333, 0.0662], ["N", 0.3333, 0.6667, 0.0662], ["N", 0.3333, 0.1667, 0.0662], ["N", 0.5, 0.5, 0.0662], ["N", 0.6667, 0.8333, 0.0662], ["N", 0.5, 0.0, 0.0662], ["N", 0.6667, 0.3333, 0.0662], ["N", 0.8333, 0.6667, 0.0662], ["N", 0.8333, 0.1667, 0.0662], ["Ga", 0.0, 0.5, 0.1062], ["Ga", 0.1667, 0.8333, 0.1062], ["Ga", 0.0, 0.0, 0.1062], ["Ga", 0.1667, 0.3333, 0.1062], ["Ga", 0.3333, 0.6667, 0.1062], ["Ga", 0.3333, 0.1667, 0.1062], ["Ga", 0.5, 0.5, 0.1062], ["Ga", 0.6667, 0.8333, 0.1062], ["Ga", 0.5, 0.0, 0.1062], ["Ga", 0.6667, 0.3333, 0.1062], ["Ga", 0.8333, 0.6667, 0.1062], ["Ga", 0.8333, 0.1667, 0.1062], ["N", 0.1667, 0.6667, 0.1193], ["N", 0.3333, 1.0, 0.1193], ["N", 0.1667, 0.1667, 0.1193], ["N", 0.3333, 0.5, 0.1193], ["N", 0.5, 0.8333, 0.1193], ["N", 0.5, 0.3333, 0.1193], ["N", 0.6667, 0.6667, 0.1193], ["N", 0.8333, 1.0, 0.1193], ["N", 0.6667, 0.1667, 0.1193], ["N", 0.8333, 0.5, 0.1193], ["N", 0.0, 0.8333, 0.1193], ["N", 1.0, 0.3333, 0.1193], ["Ga", 0.1667, 0.6667, 0.1594], ["Ga", 0.3333, 1.0, 0.1594], ["Ga", 0.1667, 0.1667, 0.1594], ["Ga", 0.3333, 0.5, 0.1594], ["Ga", 0.5, 0.8333, 0.1594], ["Ga", 0.5, 0.3333, 0.1594], ["Ga", 0.6667, 0.6667, 0.1594], ["Ga", 0.8333, 1.0, 0.1594], ["Ga", 0.6667, 0.1667, 0.1594], ["Ga", 0.8333, 0.5, 0.1594], ["Ga", 0.0, 0.8333, 0.1594], ["Ga", 1.0, 0.3333, 0.1594], ["N", 0.0, 0.5, 0.1725], ["N", 0.1667, 0.8333, 0.1725], ["N", 0.0, 0.0, 0.1725], ["N", 0.1667, 0.3333, 0.1725], ["N", 0.3333, 0.6667, 0.1725], ["N", 0.3333, 0.1667, 0.1725], ["N", 0.5, 0.5, 0.1725], ["N", 0.6667, 0.8333, 0.1725], ["N", 0.5, 0.0, 0.1725], ["N", 0.6667, 0.3333, 0.1725], ["N", 0.8333, 0.6667, 0.1725], ["N", 0.8333, 0.1667, 0.1725], ["Ga", 0.0, 0.5, 0.2125], ["Ga", 0.1667, 0.8333, 0.2125], ["Ga", 0.0, 0.0, 0.2125], ["Ga", 0.1667, 0.3333, 0.2125], ["Ga", 0.3333, 0.6667, 0.2125], ["Ga", 0.3333, 0.1667, 0.2125], ["Ga", 0.5, 0.5, 0.2125], ["Ga", 0.6667, 0.8333, 0.2125], ["Ga", 0.5, 0.0, 0.2125], ["Ga", 0.6667, 0.3333, 0.2125], ["Ga", 0.8333, 0.6667, 0.2125], ["Ga", 0.8333, 0.1667, 0.2125], ["N", 0.1667, 0.6667, 0.2256], ["N", 0.3333, 1.0, 0.2256], ["N", 0.1667, 0.1667, 0.2256], ["N", 0.3333, 0.5, 0.2256], ["N", 0.5, 0.8333, 0.2256], ["N", 0.5, 0.3333, 0.2256], ["N", 0.6667, 0.6667, 0.2256], ["N", 0.8333, 1.0, 0.2256], ["N", 0.6667, 0.1667, 0.2256], ["N", 0.8333, 0.5, 0.2256], ["N", 0.0, 0.8333, 0.2256], ["N", 1.0, 0.3333, 0.2256], ["H", 0.3333, 1.0, 0.2464], ["H", 0.1667, 0.1667, 0.2464], ["H", 0.3333, 0.5, 0.2464], ["H", 0.5, 0.8333, 0.2464], ["H", 0.6667, 0.6667, 0.2464], ["H", 0.6667, 0.1667, 0.2464], ["H", 0.8333, 0.5, 0.2464], ["H", 0.0, 0.8333, 0.2464], ["H", 1.0, 0.3333, 0.2464], ["O", 0.8638, 0.2285, 0.7154], ["O", 0.5395, 0.481, 0.7573], ["O", 0.5261, 0.555, 0.96], ["O", 0.1117, 0.0463, 0.9083], ["La", 0.117, 0.9078, 0.6327], ["La", 0.6871, 0.2926, 0.7038], ["O", 0.4891, 0.0012, 0.9607], ["La", 0.0919, 0.3977, 0.7015], ["La", 0.4166, 0.77, 0.8158], ["O", 0.1336, 0.7812, 0.9032], ["O", 0.6944, 0.2025, 0.8563], ["La", 0.2661, 0.5423, 0.633], ["O", 0.369, 0.8683, 0.665], ["O", 0.7907, 0.1459, 0.9089], ["O", 0.41, 0.0888, 0.7983], ["O", 0.3533, 0.7454, 0.6087], ["O", 0.6431, 0.8973, 0.8385], ["O", 0.0783, 0.8091, 0.6805], ["La", 0.2471, 0.6627, 0.8804], ["O", 0.708, 0.1896, 0.6633], ["La", 0.8726, 0.3224, 0.7619], ["O", 0.9511, 0.9362, 0.966], ["O", 0.8042, 0.4352, 0.9114], ["La", 0.3166, 0.0212, 0.6965], ["O", 0.4711, 0.2607, 0.6876], ["O", 0.8573, 0.6844, 0.6155], ["O", 0.5265, 0.0262, 0.7129], ["O", 0.1117, 0.4827, 0.768], ["O", 0.6538, 0.8408, 0.6117], ["La", 0.6997, 0.2269, 0.9423], ["O", 0.003, 0.2268, 0.8477], ["La", 0.5335, 0.8122, 0.9482], ["O", 0.0028, 0.2341, 0.6656], ["O", 0.3032, 0.6235, 0.9593], ["La", 0.2881, 0.0061, 0.9336], ["O", 0.2643, 0.9626, 0.744], ["O", 0.4483, 0.594, 0.67], ["O", 0.9481, 0.7888, 0.7566], ["O", 0.7148, 0.823, 0.9208], ["O", 0.6404, 0.2711, 0.7514], ["La", 0.5804, 0.9815, 0.6347], ["La", 0.4986, 0.8002, 0.7001], ["La", 0.2406, 0.3268, 0.855], ["O", 0.6527, 0.7179, 0.7211], ["O", 0.8373, 0.1765, 0.6125], ["La", 0.5336, 0.2839, 0.8756], ["O", 0.3709, 0.7825, 0.7698], ["O", 0.497, 0.5079, 0.6146], ["O", 0.7732, 0.0855, 0.965], ["O", 0.1846, 0.3214, 0.6121], ["O", 0.0358, 0.552, 0.8556], ["O", 0.4375, 0.7936, 0.9079], ["La", 0.508, 0.0256, 0.7604], ["O", 0.3502, 0.2039, 0.9604], ["O", 0.1251, 0.8723, 0.821], ["La", 0.6153, 0.639, 0.8426], ["O", 0.2503, 0.6746, 0.7115], ["La", 0.6751, 0.6901, 0.6419], ["La", 0.1628, 0.0105, 0.7809], ["O", 0.049, 0.5023, 0.6085], ["La", 0.4948, 0.4737, 0.7077], ["La", 0.0685, 0.9007, 0.8736], ["O", 0.6411, 0.3138, 0.6139], ["La", 0.9204, 0.3451, 0.8804], ["La", 0.5801, 0.3556, 0.7936], ["La", 0.4232, 0.2773, 0.6379], ["La", 0.6987, 0.7193, 0.7682], ["O", 0.9252, 0.5184, 0.7248], ["O", 0.2309, 0.0895, 0.6588], ["La", 0.9334, 0.6226, 0.824], ["O", 0.17, 0.4175, 0.8957], ["O", 0.09, 0.5278, 0.6633], ["La", 0.7954, 0.1277, 0.823], ["O", 0.294, 0.126, 0.8596], ["O", 0.2736, 0.3942, 0.7255], ["Mg", 0.8188, 0.1128, 0.6814], ["O", 0.8411, 0.6298, 0.9614], ["O", 0.3509, 0.5768, 0.8466], ["O", 0.2221, 0.2352, 0.7912], ["O", 0.7351, 0.0794, 0.7786], ["La", 0.885, 0.6948, 0.71], ["O", 0.5076, 0.1174, 0.9075], ["La", 0.8634, 0.3892, 0.6366], ["La", 0.7004, 0.6096, 0.9244], ["Mg", 0.3227, 0.0063, 0.8337], ["La", 0.1519, 0.6969, 0.75], ["La", 0.3073, 0.4054, 0.9361], ["O", 0.5126, 0.6507, 0.7977], ["La", 0.9359, 0.0625, 0.9341], ["O", 0.0006, 0.0063, 0.6126], ["O", 0.7151, 0.539, 0.6805], ["O", 0.1183, 0.2781, 0.9619], ["Mg", 0.1839, 0.7125, 0.6777], ["O", 0.5005, 0.4002, 0.8375], ["O", 0.1647, 0.8195, 0.9631], ["La", 0.0255, 0.6123, 0.9412], ["O", 0.7324, 0.6051, 0.8053], ["O", 0.8415, 0.7028, 0.8599], ["O", 0.8063, 0.3831, 0.8027], ["O", 0.3196, 0.0944, 0.6079], ["La", 0.5909, 0.9827, 0.882], ["O", 0.3725, 0.8805, 0.8532], ["O", 0.6832, 0.9165, 0.668], ["La", 0.3052, 0.4459, 0.7719], ["O", 0.492, 0.441, 0.9006], ["O", 0.9151, 0.4098, 0.9662], ["Mg", 0.008, 0.1734, 0.6288]]}, "structure_after_r2scan": {"lattice_angstrom": [[9.567, 5.524, 0.0], [-9.567, 5.524, 0.0], [0.0, 0.0, 48.891]], "sites_fractional": [["Ga", 0.0062, 0.4987, 0.5729], ["Ga", 0.1675, 0.831, 0.5655], ["Ga", 0.001, 0.0074, 0.5756], ["Ga", 0.1733, 0.3363, 0.5745], ["Ga", 0.3378, 0.6801, 0.5736], ["Ga", 0.334, 0.1643, 0.5734], ["Ga", 0.5022, 0.5077, 0.5763], ["Ga", 0.6707, 0.8403, 0.5747], ["Ga", 0.5008, 0.9994, 0.5653], ["Ga", 0.6644, 0.335, 0.5766], ["Ga", 0.8375, 0.6675, 0.5779], ["Ga", 0.8391, 0.1717, 0.5754], ["N", 0.1675, 0.6667, 0.5584], ["N", 0.3341, 0.999, 0.5582], ["N", 0.17, 0.1673, 0.5606], ["N", 0.3373, 0.5092, 0.5617], ["N", 0.5061, 0.8366, 0.5585], ["N", 0.4996, 0.337, 0.5619], ["N", 0.6724, 0.6714, 0.5624], ["N", 0.8366, 0.0047, 0.5609], ["N", 0.6683, 0.17, 0.5614], ["N", 0.8349, 0.5001, 0.5623], ["N", 0.0018, 0.8375, 0.562], ["N", 0.0046, 0.3319, 0.56], ["Ga", 0.1666, 0.6642, 0.5192], ["Ga", 0.3334, 0.0016, 0.5184], ["Ga", 0.1663, 0.1669, 0.5212], ["Ga", 0.334, 0.5005, 0.5217], ["Ga", 0.501, 0.8314, 0.5193], ["Ga", 0.5006, 0.3351, 0.5218], ["Ga", 0.6672, 0.6668, 0.5222], ["Ga", 0.8336, 0.0009, 0.5214], ["Ga", 0.6702, 0.1703, 0.5206], ["Ga", 0.8333, 0.5005, 0.5221], ["Ga", 0.9967, 0.8337, 0.5209], ["Ga", 0.0009, 0.3324, 0.5209], ["N", 0.0, 0.5, 0.5077], ["N", 0.1667, 0.8333, 0.5077], ["N", 0.0, 0.0, 0.5077], ["N", 0.1667, 0.3333, 0.5077], ["N", 0.3333, 0.6667, 0.5077], ["N", 0.3333, 0.1667, 0.5077], ["N", 0.5, 0.5, 0.5077], ["N", 0.6667, 0.8333, 0.5077], ["N", 0.5, 0.0, 0.5077], ["N", 0.6667, 0.3333, 0.5077], ["N", 0.8333, 0.6667, 0.5077], ["N", 0.8333, 0.1667, 0.5077], ["Ga", 0.0, 0.5, 0.4676], ["Ga", 0.1667, 0.8333, 0.4676], ["Ga", 0.0, 0.0, 0.4676], ["Ga", 0.1667, 0.3333, 0.4676], ["Ga", 0.3333, 0.6667, 0.4676], ["Ga", 0.3333, 0.1667, 0.4676], ["Ga", 0.5, 0.5, 0.4676], ["Ga", 0.6667, 0.8333, 0.4676], ["Ga", 0.5, 0.0, 0.4676], ["Ga", 0.6667, 0.3333, 0.4676], ["Ga", 0.8333, 0.6667, 0.4676], ["Ga", 0.8333, 0.1667, 0.4676], ["N", 0.1667, 0.6667, 0.4545], ["N", 0.3333, 1.0, 0.4545], ["N", 0.1667, 0.1667, 0.4545], ["N", 0.3333, 0.5, 0.4545], ["N", 0.5, 0.8333, 0.4545], ["N", 0.5, 0.3333, 0.4545], ["N", 0.6667, 0.6667, 0.4545], ["N", 0.8333, 1.0, 0.4545], ["N", 0.6667, 0.1667, 0.4545], ["N", 0.8333, 0.5, 0.4545], ["N", 0.0, 0.8333, 0.4545], ["N", 1.0, 0.3333, 0.4545], ["Ga", 0.1667, 0.6667, 0.4145], ["Ga", 0.3333, 1.0, 0.4145], ["Ga", 0.1667, 0.1667, 0.4145], ["Ga", 0.3333, 0.5, 0.4145], ["Ga", 0.5, 0.8333, 0.4145], ["Ga", 0.5, 0.3333, 0.4145], ["Ga", 0.6667, 0.6667, 0.4145], ["Ga", 0.8333, 1.0, 0.4145], ["Ga", 0.6667, 0.1667, 0.4145], ["Ga", 0.8333, 0.5, 0.4145], ["Ga", 0.0, 0.8333, 0.4145], ["Ga", 1.0, 0.3333, 0.4145], ["N", 0.0, 0.5, 0.4014], ["N", 0.1667, 0.8333, 0.4014], ["N", 0.0, 0.0, 0.4014], ["N", 0.1667, 0.3333, 0.4014], ["N", 0.3333, 0.6667, 0.4014], ["N", 0.3333, 0.1667, 0.4014], ["N", 0.5, 0.5, 0.4014], ["N", 0.6667, 0.8333, 0.4014], ["N", 0.5, 0.0, 0.4014], ["N", 0.6667, 0.3333, 0.4014], ["N", 0.8333, 0.6667, 0.4014], ["N", 0.8333, 0.1667, 0.4014], ["Ga", 0.0, 0.5, 0.3614], ["Ga", 0.1667, 0.8333, 0.3614], ["Ga", 0.0, 0.0, 0.3614], ["Ga", 0.1667, 0.3333, 0.3614], ["Ga", 0.3333, 0.6667, 0.3614], ["Ga", 0.3333, 0.1667, 0.3614], ["Ga", 0.5, 0.5, 0.3614], ["Ga", 0.6667, 0.8333, 0.3614], ["Ga", 0.5, 0.0, 0.3614], ["Ga", 0.6667, 0.3333, 0.3614], ["Ga", 0.8333, 0.6667, 0.3614], ["Ga", 0.8333, 0.1667, 0.3614], ["N", 0.1667, 0.6667, 0.3483], ["N", 0.3333, 1.0, 0.3483], ["N", 0.1667, 0.1667, 0.3483], ["N", 0.3333, 0.5, 0.3483], ["N", 0.5, 0.8333, 0.3483], ["N", 0.5, 0.3333, 0.3483], ["N", 0.6667, 0.6667, 0.3483], ["N", 0.8333, 1.0, 0.3483], ["N", 0.6667, 0.1667, 0.3483], ["N", 0.8333, 0.5, 0.3483], ["N", 0.0, 0.8333, 0.3483], ["N", 1.0, 0.3333, 0.3483], ["H", 0.3333, 1.0, 0.3274], ["H", 0.1667, 0.1667, 0.3274], ["H", 0.3333, 0.5, 0.3274], ["H", 0.5, 0.8333, 0.3274], ["H", 0.6667, 0.6667, 0.3274], ["H", 0.6667, 0.1667, 0.3274], ["H", 0.8333, 0.5, 0.3274], ["H", 0.0, 0.8333, 0.3274], ["H", 1.0, 0.3333, 0.3274], ["Ga", 0.9922, 0.4871, 0.0002], ["Ga", 0.1693, 0.8337, 0.9997], ["Ga", 0.9906, 0.988, 0.001], ["Ga", 0.1562, 0.3191, 0.9985], ["Ga", 0.3221, 0.6519, 0.9976], ["Ga", 0.3336, 0.1701, 0.997], ["Ga", 0.5048, 0.5106, 0.9972], ["Ga", 0.6943, 0.844, 0.0026], ["Ga", 0.5001, 0.0054, 0.999], ["Ga", 0.6667, 0.339, 0.0091], ["Ga", 0.8412, 0.6695, 0.9971], ["Ga", 0.8324, 0.1643, 0.0012], ["N", 0.1633, 0.6607, 0.0123], ["N", 0.3349, 0.0032, 0.0128], ["N", 0.1628, 0.1568, 0.0123], ["N", 0.3294, 0.4908, 0.0117], ["N", 0.5077, 0.8315, 0.0092], ["N", 0.4989, 0.3402, 0.0124], ["N", 0.674, 0.6681, 0.0126], ["N", 0.8394, 0.0088, 0.0172], ["N", 0.6653, 0.1695, 0.014], ["N", 0.8355, 0.5031, 0.0145], ["N", 0.0025, 0.8282, 0.0137], ["N", 0.9987, 0.3279, 0.0142], ["Ga", 0.1662, 0.6661, 0.0523], ["Ga", 0.3328, 0.0007, 0.0524], ["Ga", 0.1657, 0.1651, 0.0521], ["Ga", 0.3322, 0.4983, 0.0519], ["Ga", 0.5, 0.8324, 0.0516], ["Ga", 0.4964, 0.3339, 0.0532], ["Ga", 0.668, 0.6658, 0.0527], ["Ga", 0.8347, 0.0013, 0.0553], ["Ga", 0.6667, 0.1649, 0.054], ["Ga", 0.8365, 0.5035, 0.054], ["Ga", 0.0003, 0.8325, 0.0529], ["Ga", 0.0006, 0.3326, 0.0532], ["N", 0.0, 0.5, 0.0662], ["N", 0.1667, 0.8333, 0.0662], ["N", 0.0, 0.0, 0.0662], ["N", 0.1667, 0.3333, 0.0662], ["N", 0.3333, 0.6667, 0.0662], ["N", 0.3333, 0.1667, 0.0662], ["N", 0.5, 0.5, 0.0662], ["N", 0.6667, 0.8333, 0.0662], ["N", 0.5, 0.0, 0.0662], ["N", 0.6667, 0.3333, 0.0662], ["N", 0.8333, 0.6667, 0.0662], ["N", 0.8333, 0.1667, 0.0662], ["Ga", 0.0, 0.5, 0.1062], ["Ga", 0.1667, 0.8333, 0.1062], ["Ga", 0.0, 0.0, 0.1062], ["Ga", 0.1667, 0.3333, 0.1062], ["Ga", 0.3333, 0.6667, 0.1062], ["Ga", 0.3333, 0.1667, 0.1062], ["Ga", 0.5, 0.5, 0.1062], ["Ga", 0.6667, 0.8333, 0.1062], ["Ga", 0.5, 0.0, 0.1062], ["Ga", 0.6667, 0.3333, 0.1062], ["Ga", 0.8333, 0.6667, 0.1062], ["Ga", 0.8333, 0.1667, 0.1062], ["N", 0.1667, 0.6667, 0.1193], ["N", 0.3333, 1.0, 0.1193], ["N", 0.1667, 0.1667, 0.1193], ["N", 0.3333, 0.5, 0.1193], ["N", 0.5, 0.8333, 0.1193], ["N", 0.5, 0.3333, 0.1193], ["N", 0.6667, 0.6667, 0.1193], ["N", 0.8333, 1.0, 0.1193], ["N", 0.6667, 0.1667, 0.1193], ["N", 0.8333, 0.5, 0.1193], ["N", 0.0, 0.8333, 0.1193], ["N", 1.0, 0.3333, 0.1193], ["Ga", 0.1667, 0.6667, 0.1594], ["Ga", 0.3333, 1.0, 0.1594], ["Ga", 0.1667, 0.1667, 0.1594], ["Ga", 0.3333, 0.5, 0.1594], ["Ga", 0.5, 0.8333, 0.1594], ["Ga", 0.5, 0.3333, 0.1594], ["Ga", 0.6667, 0.6667, 0.1594], ["Ga", 0.8333, 1.0, 0.1594], ["Ga", 0.6667, 0.1667, 0.1594], ["Ga", 0.8333, 0.5, 0.1594], ["Ga", 0.0, 0.8333, 0.1594], ["Ga", 1.0, 0.3333, 0.1594], ["N", 0.0, 0.5, 0.1725], ["N", 0.1667, 0.8333, 0.1725], ["N", 0.0, 0.0, 0.1725], ["N", 0.1667, 0.3333, 0.1725], ["N", 0.3333, 0.6667, 0.1725], ["N", 0.3333, 0.1667, 0.1725], ["N", 0.5, 0.5, 0.1725], ["N", 0.6667, 0.8333, 0.1725], ["N", 0.5, 0.0, 0.1725], ["N", 0.6667, 0.3333, 0.1725], ["N", 0.8333, 0.6667, 0.1725], ["N", 0.8333, 0.1667, 0.1725], ["Ga", 0.0, 0.5, 0.2125], ["Ga", 0.1667, 0.8333, 0.2125], ["Ga", 0.0, 0.0, 0.2125], ["Ga", 0.1667, 0.3333, 0.2125], ["Ga", 0.3333, 0.6667, 0.2125], ["Ga", 0.3333, 0.1667, 0.2125], ["Ga", 0.5, 0.5, 0.2125], ["Ga", 0.6667, 0.8333, 0.2125], ["Ga", 0.5, 0.0, 0.2125], ["Ga", 0.6667, 0.3333, 0.2125], ["Ga", 0.8333, 0.6667, 0.2125], ["Ga", 0.8333, 0.1667, 0.2125], ["N", 0.1667, 0.6667, 0.2256], ["N", 0.3333, 1.0, 0.2256], ["N", 0.1667, 0.1667, 0.2256], ["N", 0.3333, 0.5, 0.2256], ["N", 0.5, 0.8333, 0.2256], ["N", 0.5, 0.3333, 0.2256], ["N", 0.6667, 0.6667, 0.2256], ["N", 0.8333, 1.0, 0.2256], ["N", 0.6667, 0.1667, 0.2256], ["N", 0.8333, 0.5, 0.2256], ["N", 0.0, 0.8333, 0.2256], ["N", 1.0, 0.3333, 0.2256], ["H", 0.3333, 1.0, 0.2464], ["H", 0.1667, 0.1667, 0.2464], ["H", 0.3333, 0.5, 0.2464], ["H", 0.5, 0.8333, 0.2464], ["H", 0.6667, 0.6667, 0.2464], ["H", 0.6667, 0.1667, 0.2464], ["H", 0.8333, 0.5, 0.2464], ["H", 0.0, 0.8333, 0.2464], ["H", 1.0, 0.3333, 0.2464], ["O", 0.8842, 0.2614, 0.7168], ["O", 0.5641, 0.5181, 0.755], ["O", 0.5232, 0.5604, 0.9603], ["O", 0.113, 0.0715, 0.9121], ["La", 0.14, 0.9428, 0.6338], ["La", 0.7063, 0.3278, 0.7062], ["O", 0.4972, 0.0206, 0.9618], ["La", 0.1079, 0.4489, 0.7044], ["La", 0.4506, 0.8135, 0.8167], ["O", 0.1404, 0.8141, 0.9009], ["O", 0.7173, 0.2223, 0.8568], ["La", 0.2654, 0.5467, 0.6344], ["O", 0.3948, 0.9182, 0.664], ["O", 0.8132, 0.1709, 0.9106], ["O", 0.4225, 0.1296, 0.7982], ["O", 0.3437, 0.7403, 0.6082], ["O", 0.6743, 0.924, 0.842], ["O", 0.101, 0.8492, 0.6796], ["La", 0.2627, 0.698, 0.8787], ["O", 0.7321, 0.2343, 0.6645], ["La", 0.886, 0.334, 0.7643], ["O", 0.868, 0.9017, 0.9718], ["O", 0.808, 0.4522, 0.9098], ["La", 0.336, 0.0569, 0.6975], ["O", 0.4896, 0.2947, 0.6884], ["O", 0.8562, 0.6805, 0.615], ["O", 0.5433, 0.0596, 0.7146], ["O", 0.1213, 0.5027, 0.7588], ["O", 0.6569, 0.8613, 0.6111], ["La", 0.7168, 0.2563, 0.9423], ["O", 0.0288, 0.2479, 0.8484], ["La", 0.5229, 0.8266, 0.9482], ["O", 0.0271, 0.2836, 0.6643], ["O", 0.3041, 0.6307, 0.9602], ["La", 0.3108, 0.0169, 0.9316], ["O", 0.2839, 0.0075, 0.7449], ["O", 0.4668, 0.6302, 0.6687], ["O", 0.9693, 0.8169, 0.7535], ["O", 0.6996, 0.8455, 0.9182], ["O", 0.6616, 0.2951, 0.7535], ["La", 0.6117, 0.0323, 0.6346], ["La", 0.524, 0.8422, 0.6985], ["La", 0.2763, 0.3516, 0.8439], ["O", 0.6756, 0.7561, 0.7188], ["O", 0.8427, 0.187, 0.6126], ["La", 0.5663, 0.3228, 0.8769], ["O", 0.3548, 0.8033, 0.7742], ["O", 0.5052, 0.5193, 0.6142], ["O", 0.7802, 0.1082, 0.9662], ["O", 0.1929, 0.3314, 0.6115], ["O", 0.0524, 0.5776, 0.8552], ["O", 0.4213, 0.8509, 0.9118], ["La", 0.5155, 0.0506, 0.7618], ["O", 0.3538, 0.2044, 0.9605], ["O", 0.1426, 0.9187, 0.8199], ["La", 0.6436, 0.6789, 0.8424], ["O", 0.2742, 0.7308, 0.7117], ["La", 0.6837, 0.7125, 0.6405], ["La", 0.1935, 0.0624, 0.782], ["O", 0.0485, 0.5057, 0.6085], ["La", 0.5139, 0.5107, 0.7065], ["La", 0.0784, 0.9457, 0.8745], ["O", 0.6513, 0.3199, 0.6139], ["La", 0.9459, 0.3698, 0.8812], ["La", 0.6096, 0.399, 0.7928], ["La", 0.4472, 0.3032, 0.6384], ["La", 0.7292, 0.7561, 0.7663], ["O", 0.9347, 0.5502, 0.7207], ["O", 0.2476, 0.1275, 0.6589], ["La", 0.9592, 0.6622, 0.8246], ["O", 0.1692, 0.4801, 0.9034], ["O", 0.1084, 0.5726, 0.6631], ["La", 0.8182, 0.1464, 0.8253], ["O", 0.3135, 0.1654, 0.8593], ["O", 0.3001, 0.4479, 0.724], ["Mg", 0.8471, 0.1596, 0.6816], ["O", 0.8437, 0.6297, 0.9609], ["O", 0.3802, 0.617, 0.8457], ["O", 0.2579, 0.3025, 0.7955], ["O", 0.7395, 0.0914, 0.7808], ["La", 0.9006, 0.7299, 0.7068], ["O", 0.5332, 0.1549, 0.908], ["La", 0.8781, 0.4366, 0.6388], ["La", 0.7041, 0.6332, 0.926], ["Mg", 0.3414, 0.0422, 0.8342], ["La", 0.1537, 0.7316, 0.7497], ["La", 0.3025, 0.4159, 0.9346], ["O", 0.5391, 0.6933, 0.7948], ["La", 0.9265, 0.0665, 0.9364], ["O", 0.0044, 0.0201, 0.6132], ["O", 0.7307, 0.5733, 0.6765], ["O", 0.1196, 0.2768, 0.9621], ["Mg", 0.2127, 0.7576, 0.6764], ["O", 0.5324, 0.4356, 0.8373], ["O", 0.1674, 0.8336, 0.9625], ["La", 0.0409, 0.6282, 0.9382], ["O", 0.7602, 0.6469, 0.8045], ["O", 0.8646, 0.7416, 0.8597], ["O", 0.8363, 0.429, 0.8017], ["O", 0.3406, 0.1125, 0.6086], ["La", 0.6107, 0.008, 0.8844], ["O", 0.3997, 0.9218, 0.8524], ["O", 0.7118, 0.9654, 0.6679], ["La", 0.3337, 0.507, 0.7697], ["O", 0.5088, 0.4695, 0.9019], ["O", 0.9377, 0.433, 0.9649], ["Mg", 0.0159, 0.1944, 0.6292]]}, "definitions": "The barrier for holes is the channel's valence edge less the insulator's, and that for electrons is the insulator's conduction edge less the channel's. By our own rule, the glass's valence edge passes over one filled level for every 20 anions, which in oxides usually puts it 0.2 to 0.7 eV under the highest, and with nitrogen can put it further. Its conduction edge passes over up to as many empty levels that are spread over fewer than ten atoms.", "run_times": ["r²SCAN and HSE06 on the channel's crystal (4 atoms): 11 s on 16 vCPUs (Intel Xeon).", "melt, quench and vibrations of the glass with PET-MAD, 6 runs (93 atoms): 1,306 to 1,490 s each on 4 vCPUs (AMD EPYC, Intel Xeon).", "r²SCAN relaxation of the glass in the DFT code, 6 runs (93 atoms): 139 to 777 s each on 16 vCPUs (AMD EPYC).", "levels of the glass in the DFT code, once with HSE06 and twice with dielectric-dependent PBE0, 6 runs (93 atoms): 249 to 1,548 s each on 16 vCPUs (AMD EPYC, Intel Xeon).", "melt and quench of the insulator on the channel with PET-MAD, 10 runs (275 atoms): 1,322 to 2,074 s each on 16 vCPUs (AMD EPYC).", "r²SCAN relaxation of the stack in the DFT code, 10 runs (365 atoms): 658 to 1,052 s each on 16 vCPUs (AMD EPYC, Intel Xeon)."]}